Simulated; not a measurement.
{"property": "core-level binding energies and their shifts (XPS)", "surface": "bare C54-TiSi₂(001)", "species": "SO2 (sulfur dioxide), after a reaction on the surface. It is split into 2 × O (bonded to the surface's Si and Ti) and S (bonded to the surface's Si and Ti). Within the adsorbate 2 S–O bonds opened. Within the slab 2 Si–Si bonds opened and 2 Si–Si bonds formed.", "structure_from": "r²SCAN+rVV10 in our DFT code relaxed it, after a search with a learned potential. That search was for the whole adsorbate and met this product on the way, so other products may lie lower, and the barrier to it wasn't calculated. In that functional it lies at -7.01 eV from the clean slab and the free adsorbate.", "series": ["Core levels of the products of the adsorption of SO2 on bare silicides and aluminides, changing the compound"], "slab": "The slab was cut from the bulk crystal, with 4 atomic layers. The lowest 2 are held at the bulk's places. Here its cell has 32 Ti, 64 Si, 2 O and S in all, on 1.57 nm², which makes 0.64 of the added species per nm². This four-layer slab takes a slight (2×1) distortion, which is calculated and not a measured one. The clean face is metastable, as a rearranged form of a slab of 96 atoms lies about 1.1 eV lower in r²SCAN+rVV10.", "definition": "A binding energy is the energy that takes one electron out of that atom's core shell, with the other electrons relaxed and the nuclei held, as in the main line of an X-ray photoelectron spectrum (XPS). It counts from the Fermi level. For a shift from a gas, the clean face's work function is added. A shift is this line less the other, so that a positive one is a higher binding energy. Its initial-state part is the change in the depth of the shell's Kohn–Sham level without a hole, and its final-state part is the rest, which is negative where the hole is better screened. Satellites, multiplets and vibrations are left out.", "method": "Plane-wave PAW DFT in VASP 6.6.1, in r²SCAN, RPBE and PBEsol, all on that one structure, with a cutoff of 450 eV, real-space projectors, Gaussian smearing of 0.15 eV, a Γ-centred 3×3 mesh, and the Coulomb kernel cut off across the vacuum. The PAW files are Ti_sv, Si_GW, O and S_GW. Each energy is the difference of two self-consistent total energies, with and without the hole (ΔSCF). The hole is spherical and has no spin, and the rest of the core is frozen. The runs have no spin. The electron goes to the Fermi level. Our own classical correction, for a charge and its mirror image with the calculated dipole, takes out the repulsion of the hole's periodic images. Charges are Bader's, from critic2, and count the hole's own. They're only a rough guide to a shift, since a hole makes its atom's basin swell, and the border between two atoms of one element moves easily. So a species' gain of Bader electrons overstates what the hole draws from the slab, most of all where its atom is bonded to the surface. A bond here is a distance within about 0.4 Å of the sum of two covalent radii.", "scale": "The calculation gives only differences, so each functional is made to match one measured line of each element, which no shift depends on: S 2p3/2 at 170.2 eV in H2S gas (as given by Jolly, 1980); O 1s at 539.9 eV in H2O gas (as given by Ozaki et al., 2016); Ti 2p3/2 at 453.8 eV from the Fermi level in titanium (as given by the X-Ray Data Booklet); Si 2p3/2 at 107.1 eV in SiH4 gas (our estimate from the 107.3 eV that Ozaki et al., 2016 give for Si 2p, which we take for the doublet's centre).", "known_errors": "Our lab check was on faces of metals, clean and with atoms or small molecules. r²SCAN missed 19 measured shifts of the substrate's own top atoms by 0.07 eV on average, or 20% of their mean size (RPBE by 0.06 eV and PBEsol by 0.06 eV), and by 0.1 at most, and had the right sign in 15 of the 15 of 0.2 eV or more. It missed 34 binding energies by 0.20 eV on average, or 0.05% (RPBE by 0.26 eV and PBEsol by 0.27 eV), and by 0.7 at most. In a change of those from one species or surface to another it missed by 0.29 eV, or 23% of the changes' mean size. That met our own marks. It had no case like this one, with such a species on this sort of substrate, so these values' errors may be larger. The scale of Ti is set in a metallic crystal, and carries over to other materials less well. On such scales r²SCAN's binding energies of gases were off from measurements by -0.1 to +0.1 eV for Sn, -1.2 to -0.3 eV for Ti, -1.1 to -0.3 eV for Cr, +0.3 to +0.4 eV for Fe and +0.2 to +0.9 eV for Co (at most 0.3%), and no other element was tested. A distance between such a line and another element's has that error too, and shifts between like compounds should be surer. On the molecules by which we chose the PAW files, r²SCAN's shifts differed on average from those of all-electron PySCF, whose whole core relaxes, by 0.29 eV for S (6%; 6 molecules; 0.05 eV in the final-state part alone), 0.03 eV for O (2%; 8 molecules; 0.05 eV in the final-state part alone), 0.09 eV for Ti (3%; 3 molecules; 0.10 eV in the final-state part alone) and 0.18 eV for Si (7%; 6 molecules; 0.11 eV in the final-state part alone). In tests on Al, Cu or Ru, a line moved by 0.02 eV on average and 0.07 at most with the holes twice as far apart, at the same coverage (6 holes, in PBEsol); by 0.01 eV on average and 0.02 at most with a finer k-mesh (6 holes, in PBEsol); by 0.04 eV on average and 0.14 at most with a cutoff of 600 eV and exact projectors (6 holes, in r²SCAN). At the top of a tall species the holes' distance moved one by 0.11 eV. No thicker slab of a metal was tested. No shift of a surface species from a free molecule was checked against measurements, and such a one also has the error of the face's vacuum level. The lines are for this coverage, and include the field of the species in the other cells. In three PBEsol tests outside metals, a quarter of the coverage moved a line by 0.14 to 0.37 eV, or 14 to 27% of the species' change to the vacuum level. A line also depends on its structure: bonds 0.02 Å shorter moved one molecule's Hf 4f by 0.22 eV.", "not_calculated": "The lines of 2 further sorts of atom in or beside the species.", "substrate": {"about": "Its own lines are of a hole in a supercell of 108 atoms of the bulk crystal, at the slab's calculated lattice. The scales' crystals have lattices of their own, so even a pure metal's line can differ a little from the one that sets its scale.", "binding_energy_eV": {"Ti 2p3/2": {"r²SCAN": 453.35, "RPBE": 453.39, "PBEsol": 453.36}, "Si 2p3/2": {"r²SCAN": 98.97, "RPBE": 99.08, "PBEsol": 99.16}}, "clean_face's_work_function_eV": {"r²SCAN": 3.76, "RPBE": 3.66, "PBEsol": 3.84}, "work_function_with_the_species_in_r²SCAN_eV": 4.19}, "lines": [{"line": "S 2p3/2", "atom": "S1", "which_is": "S, bonded to Si and Ti of the surface", "atoms_like_it_with_itself": 1, "bond_lengths_ang": {"surface Si": [2.24], "surface Ti": [2.29]}, "height_over_the_clean_face's_outermost_heavy_atom_ang": 1.9, "binding_energy_eV": {"r²SCAN": 160.71, "RPBE": 160.8, "PBEsol": 160.91}, "shifts": [{"from": "free SO2's S bonded to 2 O", "eV": {"r²SCAN": -10.27, "RPBE": -9.98, "PBEsol": -9.78}, "initial-state_part_in_r²SCAN_eV": -5.43, "final-state_part_in_r²SCAN_eV": -4.84}], "in_r²SCAN": {"bader_charge_without_and_with_the_hole_e": [-1.05, -0.74], "species'_gain_of_bader_electrons_with_the_hole": 0.71, "correction_for_the_hole's_images_already_included_eV": 0.0}}, {"line": "O 1s", "atom": "O2", "which_is": "O, bonded to 2 Si and Ti of the surface", "atoms_like_it_with_itself": 1, "bond_lengths_ang": {"surface Si": [1.78, 1.79], "surface Ti": [2.16]}, "height_over_the_clean_face's_outermost_heavy_atom_ang": 0.8, "binding_energy_eV": {"r²SCAN": 531.34, "RPBE": 531.26, "PBEsol": 531.44}, "shifts": [{"from": "free SO2's O bonded to S", "eV": {"r²SCAN": -4.77, "RPBE": -4.82, "PBEsol": -4.66}, "initial-state_part_in_r²SCAN_eV": -0.88, "final-state_part_in_r²SCAN_eV": -3.89}], "in_r²SCAN": {"bader_charge_without_and_with_the_hole_e": [-1.61, -1.02], "species'_gain_of_bader_electrons_with_the_hole": 0.41, "correction_for_the_hole's_images_already_included_eV": 0.0}}, {"line": "O 1s", "atom": "O3", "which_is": "O, bonded to Si and Ti of the surface", "atoms_like_it_with_itself": 1, "bond_lengths_ang": {"surface Si": [1.69], "surface Ti": [1.85]}, "height_over_the_clean_face's_outermost_heavy_atom_ang": 1.2, "binding_energy_eV": {"r²SCAN": 529.9, "RPBE": 529.9, "PBEsol": 530.1}, "shifts": [{"from": "free SO2's O bonded to S", "eV": {"r²SCAN": -6.21, "RPBE": -6.18, "PBEsol": -5.99}, "initial-state_part_in_r²SCAN_eV": -2.17, "final-state_part_in_r²SCAN_eV": -4.04}], "in_r²SCAN": {"bader_charge_without_and_with_the_hole_e": [-1.39, -0.89], "species'_gain_of_bader_electrons_with_the_hole": 0.54, "correction_for_the_hole's_images_already_included_eV": 0.0}}, {"line": "Ti 2p3/2", "atom": "Ti4", "which_is": "surface Ti bonded to 7 Si, and to O of the species", "atoms_like_it_with_itself": 2, "bond_lengths_ang": {"Si": "2.53 to 2.80", "species O": [2.16]}, "height_over_the_clean_face's_outermost_heavy_atom_ang": -0.1, "binding_energy_eV": {"r²SCAN": 453.84, "RPBE": 453.85, "PBEsol": 453.83}, "shifts": [{"from": "the substrate's own line", "eV": {"r²SCAN": 0.49, "RPBE": 0.46, "PBEsol": 0.47}, "initial-state_part_in_r²SCAN_eV": 0.82, "final-state_part_in_r²SCAN_eV": -0.33}], "in_r²SCAN": {"bader_charge_without_and_with_the_hole_e": [1.28, 0.89], "range_of_the_like_atoms'_initial-state_shifts_from_this_one_eV": [0.0, 0.17], "correction_for_the_hole's_images_already_included_eV": 0.0}}, {"line": "Si 2p3/2", "atom": "Si5", "which_is": "surface Si bonded to 2 Si and 4 Ti, and to O of the species", "atoms_like_it_with_itself": 1, "bond_lengths_ang": {"Si": [2.42, 2.51], "Ti": [2.57, 2.59, 2.64, 3.11], "species O": [1.78]}, "height_over_the_clean_face's_outermost_heavy_atom_ang": -0.1, "binding_energy_eV": {"r²SCAN": 99.87, "RPBE": 99.91, "PBEsol": 100.0}, "shifts": [{"from": "the substrate's own line", "eV": {"r²SCAN": 0.89, "RPBE": 0.83, "PBEsol": 0.84}, "initial-state_part_in_r²SCAN_eV": 0.87, "final-state_part_in_r²SCAN_eV": 0.02}], "in_r²SCAN": {"bader_charge_without_and_with_the_hole_e": [0.19, -0.41], "correction_for_the_hole's_images_already_included_eV": 0.0}}, {"line": "Ti 2p3/2", "atom": "Ti6", "which_is": "surface Ti bonded to 8 Si, and to S of the species", "atoms_like_it_with_itself": 1, "bond_lengths_ang": {"Si": "2.57 to 3.11", "species S": [2.29]}, "height_over_the_clean_face's_outermost_heavy_atom_ang": 0.0, "binding_energy_eV": {"r²SCAN": 453.97, "RPBE": 453.96, "PBEsol": 453.92}, "shifts": [{"from": "the substrate's own line", "eV": {"r²SCAN": 0.62, "RPBE": 0.56, "PBEsol": 0.56}, "initial-state_part_in_r²SCAN_eV": 0.88, "final-state_part_in_r²SCAN_eV": -0.26}], "in_r²SCAN": {"bader_charge_without_and_with_the_hole_e": [1.31, 0.9], "correction_for_the_hole's_images_already_included_eV": 0.0}}, {"line": "Si 2p3/2", "atom": "Si7", "which_is": "surface Si bonded to 3 Ti, and to O of the species", "atoms_like_it_with_itself": 1, "bond_lengths_ang": {"Ti": [2.64, 2.65, 3.01], "species O": [1.69]}, "height_over_the_clean_face's_outermost_heavy_atom_ang": 0.1, "binding_energy_eV": {"r²SCAN": 100.0, "RPBE": 100.04, "PBEsol": 100.12}, "shifts": [{"from": "the substrate's own line", "eV": {"r²SCAN": 1.03, "RPBE": 0.96, "PBEsol": 0.96}, "initial-state_part_in_r²SCAN_eV": 0.95, "final-state_part_in_r²SCAN_eV": 0.08}], "in_r²SCAN": {"bader_charge_without_and_with_the_hole_e": [0.52, 0.08], "correction_for_the_hole's_images_already_included_eV": 0.0}}], "agreement_of_the_functionals": {"shifts_whose_sign_they_agree_on": 7, "shifts_whose_sign_they_disagree_on": 0, "their_mean_span": "0.16 eV, or 4% of the shifts' mean size"}, "clean_face's_top_atoms'_binding_energies_in_r²SCAN_eV": ["Si bonded to 2 Si and 4 Ti, 0.1 Å deep: 99.04", "Ti bonded to 8 Si, 0.1 Å deep: 453.74", "Ti bonded to 10 Si, 2.2 Å deep: 453.35", "Ti bonded to 10 Si, 2.1 Å deep: 453.68", "Si bonded to 2 Si and 5 Ti, 2.2 Å deep: 99.11"], "structure": {"about": "In Å, with z along the outward normal. The atoms with lines are numbered, and the rest of the species and the slab's nearest atoms follow.", "cell_ang": [[12.547, 0.0, 0.0], [-1.763, 12.492, 0.0], [0.0, 0.0, 19.0]], "atoms": ["S1 0.00 0.00 0.00", "O2 -1.37 -3.78 -1.02", "O3 2.82 -0.52 -0.66", "Ti4 -1.70 -5.71 -1.95", "Si5 -2.81 -3.39 -1.98", "Ti6 -0.90 -0.94 -1.89", "Si7 2.05 -1.53 -1.77", "Si 0.10 -3.41 -1.97", "Ti 3.69 0.58 -1.87", "Si 0.66 1.20 -1.77", "Si -2.22 -4.42 -4.09", "Si -4.40 -5.32 -1.85", "Si -1.31 -7.01 -4.08", "Si -1.38 0.39 -4.03", "Si -0.45 -2.28 -4.04", "Ti -3.11 -1.78 -3.99", "Ti -5.32 -2.59 -1.95", "Ti 2.69 -4.08 -1.99", "Ti 1.34 -0.20 -3.94", "Si 2.22 -2.80 -4.09", "Si 4.59 -2.36 -1.83", "Si -0.91 -8.29 -1.95", "Si -3.54 -7.71 -1.92", "Si 1.03 -6.33 -1.96", "Si -3.62 -0.26 -1.95", "Si -1.81 1.83 -1.92", "Si -4.87 -3.91 -4.04", "Si 4.09 -0.81 -3.98", "Ti 0.46 -4.90 -4.03", "Ti -4.04 -6.47 -4.11"]}, "run_times": ["the ground state of a slab in VASP, in PBEsol and then RPBE and then r²SCAN (99 atoms): 2,457 s on 16 vCPUs (Intel Xeon).", "a core hole of a slab in VASP, in PBEsol and then RPBE and then r²SCAN, 7 runs (99 atoms): 1,785 to 3,991 s each on 16 vCPUs (AMD EPYC, Intel Xeon)."]}